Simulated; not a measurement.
{"series": "A radical breaks one of a surface atom's bonds (the etchant: H; the surface: Ge(110), with one H on each top Ge atom; the site: 1; the atom's end groups at first: H; the atom that the radical attacks: the reacting one; the kind of bond: one to the solid; the earlier steps' gas: H₂)", "what_changes": "the number of earlier steps on that atom, and where an atom has unlike bonds the one that breaks", "about": "These values are gathered from the members' own records, and the series may have further members that aren't given here. A pair of members is compared in the methods that have both. The methods disagree on it if two put it in opposite orders, each by more than any stated margin, and it's otherwise too close to tell if one is within that margin. Signs are counted likewise. A percentage is null where the mean size is within the margin. Agreement between methods doesn't show that they're right.", "quantities": [{"quantity": "the largest rise on the whole way from the reactants to the products, any desorption included, in eV", "methods_and_checks": [{"for": ["1, (*Ge)(*GeH)GeH₂, bond to *Ge (a back bond)", "2, (*Ge)GeH₃, bond to *Ge (a back bond)"], "about": "Plane-wave PAW DFT on slabs in the DFT code, with no zero-point terms. A learned potential proposed the structures, r²SCAN+rVV10 converged them, and any other method is a single point on those. For five abstractions of H from silanes and germane by H or Br atoms in the gas, whose measured activation energies are 0.03 to 0.22 eV, r²SCAN+rVV10 and HSE06-D3(BJ) gave no barrier, and CCSD(T) on r²SCAN+rVV10's paths was 67% too low, so all missed our mark. The highest step of one atom's removal didn't predict the measured activation energies of eight whole etches of Si and SiO₂, and missed our mark. Three of those, all by halogens or their atoms, had a stage for which no path to a stable product was found, and the other five were off by 0.8 eV on average (about 80%). RPBE has no dispersion term, so can put a state that dispersion binds, as it does a large adsorbed molecule, far too high. The methods' agreement is therefore also counted without it."}, {"for": ["1, (*Ge)(*GeH)GeH₂, bond to *GeH (a chain bond)"], "about": "Plane-wave PAW DFT on slabs in the DFT code, with no zero-point terms. A learned potential proposed the structures, r²SCAN+rVV10 converged them, and any other method is a single point on those. For five abstractions of H from silanes and germane by H or Br atoms in the gas, whose measured activation energies are 0.03 to 0.22 eV, r²SCAN+rVV10 and HSE06-D3(BJ) gave no barrier, and CCSD(T) on r²SCAN+rVV10's paths was 67% too low, so all missed our mark. The highest step of one atom's removal didn't predict the measured activation energies of eight whole etches of Si and SiO₂, and missed our mark. Three of those, all by halogens or their atoms, had a stage for which no path to a stable product was found, and the other five were off by 0.8 eV on average (about 80%). RPBE has no dispersion term, so can put a state that dispersion binds, as it does a large adsorbed molecule, far too high. The methods' agreement is therefore also counted without it. A value “on a cluster” is a hybrid's on the slab, corrected to the named method on a cluster that is cut from it, and so isn't independent of that hybrid's."}], "members": [{"member": "1, (*Ge)(*GeH)GeH₂, bond to *Ge (a back bond)", "note": "No saddle was found. Its own record lists a doubt. Earlier steps pressed their atoms into a tight place, and the value includes the relief of any strain there.", "r²SCAN+rVV10": 0.0}, {"member": "1, (*Ge)(*GeH)GeH₂, bond to *GeH (a chain bond)", "note": "No saddle was found. Its own record lists a doubt. A search for the etchant's first reaction there has a record of its own. Earlier steps pressed their atoms into a tight place, and the value includes the relief of any strain there. Its path was found by leading the etchant in along one line, and a free one may react elsewhere first.", "r²SCAN+rVV10": 0.0}, {"member": "2, (*Ge)GeH₃, bond to *Ge (a back bond)", "note": "No saddle was found. Its own record lists a doubt. Earlier steps left its group in a pit, and the value includes the relief of any strain there.", "r²SCAN+rVV10": 0.25, "HSE06-D3(BJ)": 0.37, "rev-vdW-DF2": 0.23, "RPBE": 0.0}]}, {"quantity": "the reaction energy, in eV", "methods_and_checks": [{"for": ["1, (*Ge)(*GeH)GeH₂, bond to *Ge (a back bond)", "2, (*Ge)GeH₃, bond to *Ge (a back bond)"], "about": "Plane-wave PAW DFT on slabs in the DFT code, with no zero-point terms. A learned potential proposed the structures, r²SCAN+rVV10 converged them, and any other method is a single point on those. For five abstractions of H from silanes and germane by H or Br atoms in the gas, whose measured activation energies are 0.03 to 0.22 eV, r²SCAN+rVV10 and HSE06-D3(BJ) gave no barrier, and CCSD(T) on r²SCAN+rVV10's paths was 67% too low, so all missed our mark. The highest step of one atom's removal didn't predict the measured activation energies of eight whole etches of Si and SiO₂, and missed our mark. Three of those, all by halogens or their atoms, had a stage for which no path to a stable product was found, and the other five were off by 0.8 eV on average (about 80%). RPBE has no dispersion term, so can put a state that dispersion binds, as it does a large adsorbed molecule, far too high. The methods' agreement is therefore also counted without it."}, {"for": ["1, (*Ge)(*GeH)GeH₂, bond to *GeH (a chain bond)"], "about": "Plane-wave PAW DFT on slabs in the DFT code, with no zero-point terms. A learned potential proposed the structures, r²SCAN+rVV10 converged them, and any other method is a single point on those. For five abstractions of H from silanes and germane by H or Br atoms in the gas, whose measured activation energies are 0.03 to 0.22 eV, r²SCAN+rVV10 and HSE06-D3(BJ) gave no barrier, and CCSD(T) on r²SCAN+rVV10's paths was 67% too low, so all missed our mark. The highest step of one atom's removal didn't predict the measured activation energies of eight whole etches of Si and SiO₂, and missed our mark. Three of those, all by halogens or their atoms, had a stage for which no path to a stable product was found, and the other five were off by 0.8 eV on average (about 80%). RPBE has no dispersion term, so can put a state that dispersion binds, as it does a large adsorbed molecule, far too high. The methods' agreement is therefore also counted without it. A value “on a cluster” is a hybrid's on the slab, corrected to the named method on a cluster that is cut from it, and so isn't independent of that hybrid's."}], "members": [{"member": "1, (*Ge)(*GeH)GeH₂, bond to *Ge (a back bond)", "note": "Its own record lists a doubt. Earlier steps pressed their atoms into a tight place, and the value includes the relief of any strain there.", "r²SCAN+rVV10": -1.46, "HSE06-D3(BJ)": -1.33, "rev-vdW-DF2": -1.63, "RPBE": -1.64}, {"member": "1, (*Ge)(*GeH)GeH₂, bond to *GeH (a chain bond)", "note": "Its own record lists a doubt. A search for the etchant's first reaction there has a record of its own. Earlier steps pressed their atoms into a tight place, and the value includes the relief of any strain there.", "r²SCAN+rVV10": -0.96, "CCSD(T) on a cluster": -0.9, "HSE06-D3(BJ)": -0.9, "rev-vdW-DF2": -1.05, "RPBE": -0.77, "ωB97M-V on a cluster": -0.98}, {"member": "2, (*Ge)GeH₃, bond to *Ge (a back bond)", "note": "Its own record lists a doubt. Earlier steps left its group in a pit, and the value includes the relief of any strain there.", "r²SCAN+rVV10": -1.87, "HSE06-D3(BJ)": -1.62, "rev-vdW-DF2": -2.12, "RPBE": -2.72}], "agreement": {"margin": 0.03, "all methods but RPBE and CCSD(T) on a cluster and ωB97M-V on a cluster": {"on_each_member's_sign": {"agree": 3, "disagree": 0}, "on_each_pair's_order": {"agree": 3, "disagree": 0}}, "all methods": {"on_each_member's_sign": {"agree": 3, "disagree": 0}, "on_each_pair's_order": {"agree": 3, "disagree": 0}}, "HSE06-D3(BJ) against r²SCAN+rVV10": {"on_each_member's_sign": {"agree": 3, "disagree": 0}, "on_each_pair's_order": {"agree": 3, "disagree": 0}, "mean_difference": 0.147, "mean_absolute_difference_as_percent_of_the_mean_size": 10.3, "mean_absolute_difference_in_changes_between_members_as_percent_of_their_mean_size": 20.9}, "rev-vdW-DF2 against r²SCAN+rVV10": {"on_each_member's_sign": {"agree": 3, "disagree": 0}, "on_each_pair's_order": {"agree": 3, "disagree": 0}, "mean_difference": -0.17, "mean_absolute_difference_as_percent_of_the_mean_size": 11.9, "mean_absolute_difference_in_changes_between_members_as_percent_of_their_mean_size": 17.6}, "RPBE against r²SCAN+rVV10": {"on_each_member's_sign": {"agree": 3, "disagree": 0}, "on_each_pair's_order": {"agree": 3, "disagree": 0}, "mean_difference": -0.28, "mean_absolute_difference_as_percent_of_the_mean_size": 28.4, "mean_absolute_difference_in_changes_between_members_as_percent_of_their_mean_size": 114.3}}}]}